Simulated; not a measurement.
{"formula": "Cu2NiSe2", "space_group": "Ibam", "property": "magnetocrystalline anisotropy and orbital moments", "method": {"name": "r²SCAN with spin–orbit coupling, in the projected form, by second variation, summed by tetrahedra", "program": "dft", "known_error": "On 20 ferromagnetic metals in our tests, given their measured structures and orders, it had the measured easy direction for 16 and the anisotropy constant within a factor of two for 10, but another order can reverse its sign. r²SCAN has no unique form for spins that can tilt. On 60 random magnets with small cells, in the DFT code but with smearing, older PAW data and coarser k-meshes, the spin–orbit part in its multicollinear form, which we trust less, differed from the projected form's by a median of 21%, and had the other sign for 6. In the projected form, second variation came within 10% of self-consistent runs for 56 of the 58 of those that had both."}, "notes": ["The anisotropy is for 0 K, and includes the dipolar energy. We haven't tested the orbital moments against measurements.", "The remaining notes are on the crystal's structure and ground state.", "r²SCAN can give a metal moments that are too large, or that the real one lacks, and can choose the wrong order."], "structure": {"cell": {"a": 5.833, "b": 10.22, "c": 5.148}, "sites": [["Cu", "8j", 0.1681, 0.3833, 0], ["Ni", "4a", 0, 0, 0.25], ["Se", "8j", 0.2518, 0.1382, 0]], "relaxed_in": "r²SCAN", "starting_structure": "a calculated one from the Alexandria database"}, "values": {"anisotropy_constant_MJ_per_m3": 0.33, "anisotropy_energy_meV_per_magnetic_atom": 0.16, "easy_axis": "b", "hard_axis": "c", "direction_is_clear_of_the_k_point_error": true, "orbital_moments_μB": {"spins along b": {"Cu": 0.004, "Ni": 0.055, "Se": -0.002}, "spins along a": {"Cu": 0.001, "Ni": 0.047, "Se": 0.001}}}, "ground_state": {"method": "r²SCAN", "program": "dft", "energy_above_hull_meV_per_atom": 86, "magnetic_order": "antiferromagnetic"}, "notes_on_the_results": {"notes": ["In the calculated order, spins are parallel out to 5.83 Å, and opposed in all of the Ni–Ni pairs at 5.88 Å and in none at 6.38 Å. The real crystal's pattern can be another.", "Spin–orbit coupling is added to the collinear state by second variation. In r²SCAN the spin moments within atomic spheres are Ni ±0.62, Se ±0.05 μB.", "The easiest direction is b. Spins along a cost 0.160 meV per magnetic atom more, and along c, the hardest, 0.166. The barrier between the first two is K = 0.333 MJ/m³, to within about 0.073 from the k-points and how they are summed.", "In meV per magnetic atom, the energy along a less that along b is made of +0.092 from spin–orbit coupling in second variation with smearing, +0.070 from removing the smearing and −0.002 from the dipolar fields between the atoms (without a sample's shape). Half the change in each element's spin–orbit energy is Cu −0.009, Ni +0.107, Se −0.025. That splits what two elements cause together equally between them, and would add up to the first part if second order were exact. The shares leave out what removing the smearing adds, so they are at best a rough guide to which element causes the anisotropy.", "Orbital moments are means over a site's atoms, projected on orthogonalised (Löwdin) atomic orbitals, in second variation, and positive where parallel to the atom's spin.", "The dipolar part is summed over the spin density of the run without spin–orbit coupling. It leaves out each atom's field on itself, taking an atom to be all the points that lie nearest to it.", "In its projected form, r²SCAN sees the spin density only along the direction that is being tested, so a tilt of the spins away from that direction has no exchange field.", "The finest k-mesh has 3,456 points. The directions' energies are summed on it by tetrahedra, which have no smearing but converge more slowly with the k-mesh. The density, the spin and orbital moments and the elements' shares have a Gaussian smearing of 0.1 eV. The PAW data and the cutoff, of 528 eV, are the defaults of the DFT code."]}, "run_times": {"this_property": ["r²SCAN single point (20 atoms, 128 k-points, spin-polarised): 21 s on 16 vCPUs (Intel Xeon).", "NumPy and SciPy, dipolar sum over the spin density: 6 s on 16 vCPUs (Intel Xeon).", "r²SCAN single point with force-theorem magnetic anisotropy, continued from the converged state, 3 runs (20 atoms, 128 k-points, spin-polarised): from 80 s to 11 min (3,456-point k-mesh for the non-self-consistent bands) on 16 vCPUs (Intel Xeon), summing to 17 min.", "Together these used 4.7 vCPU-hours."]}}